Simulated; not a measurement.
{"formula": "Rb2CuHCl6", "space_group": "I4/mmm", "property": "effective masses", "method": {"name": "r²SCAN+rVV10 without spin–orbit coupling or phonons, as the bare bands' conductivity masses, averaged over each edge's carriers at 300 K", "program": "The DFT code and BoltzTraP2 26.3.1", "known_error": "We have no test on the edges of a gap that may lie between d levels, whose masses depend strongly on the functional."}, "notes": ["A carrier's mass is the harmonic mean over directions.", "The distance to the next band is the least at one k-point, among the states within 0.1 eV of the edge.", "Spin–orbit coupling splits a degenerate valence top, and can make the holes' density-of-states mass lighter.", "Values are capped at 50 mₑ. A heavier mass is only rough, and the interpolation's noise can make it far too light.", "Coordinates of k are in the reciprocal axes of the conventional cell."], "caution": "Some of these results are doubtful; see the notes after them.", "structure": {"cell": {"a": 7.263, "c": 9.14}, "sites": [["Rb", "4d", 0, 0.5, 0.25], ["Cu", "2a", 0, 0, 0], ["H", "2b", 0, 0, 0.5], ["Cl", "4e", 0, 0, 0.3291], ["Cl", "8h", 0.2113, 0.2113, 0]], "relaxed_in": "r²SCAN+rVV10", "starting_structure": "a calculated one from the Alexandria database"}, "values": {"electron_mass_mₑ": 1.4, "electron_masses_by_direction_mₑ": {"in the ab plane": 0.94, "along c": "over 50"}, "electron_density_of_states_mass_mₑ": 3.9, "effective_density_of_conduction_states_at_300_K_per_cm3": 1.9e+20, "conduction_bottom_at": "zone-boundary point k = (0.5, 0.5, 0.5)", "distance_to_the_next_conduction_band_eV": "over 5", "hole_mass_mₑ": 2.0, "hole_masses_by_direction_mₑ": {"in the ab plane": 2.2, "along c": 1.8}, "hole_density_of_states_mass_mₑ": 7.4, "effective_density_of_valence_states_at_300_K_per_cm3": 5e+20, "valence_top_at": "Γ", "distance_to_the_next_valence_band_eV": 0.0}, "ground_state": {"method": "r²SCAN+rVV10", "program": "dft", "energy_above_hull_meV_per_atom": 3, "magnetic_order": "none"}, "notes_on_the_results": {"notes": ["The conduction band comes within 0.02 eV of its bottom at the zone-boundary point k = (0.5, 0.5, 0) too.", "Electrons, whose edge lies at the zone-boundary point k = (0.5, 0.5, 0.5): 0.94 mₑ in the ab plane and 1700 along c, with a harmonic mean of 1.40. Their band comes within 0.02 eV of that edge at the zone-boundary point k = (0.5, 0.5, 0), where the gap counts as direct. Their density-of-states mass, with all bands and valleys, is 3.90 mₑ. At the edge's own wavevector, the next band lies 5.65 eV higher. Among the states within 0.1 eV of the edge, that vertical distance falls to about 5.56 eV.", "The valence band comes within 0.02 eV of its top at the zone-boundary point k = (0.5, 0.5, 0) too.", "Two bands meet at the valence top, to within 5 meV.", "The gap of these bands, 0.93 eV, is well under HSE06's with spin–orbit coupling, 1.78, but HSE06 can overstate the gaps of such compounds, so either may be the nearer.", "The remaining notes are on the crystal's structure and ground state.", "At its size, the gap in r²SCAN+rVV10 is typically 20 to 40% too narrow, by our tests, and can be under half the real one."]}, "run_times": {"this_property": ["r²SCAN+rVV10 single point with band energies, 2 runs (10 atoms, 5×5×5 k-mesh): 11 s (bands at 2 k-points) and 18 s (bands at 30 k-points) on 4 vCPUs (Intel Xeon).", "r²SCAN+rVV10 single point with band energies, 4 runs (10 atoms, 5×5×5 k-mesh): from 12 s (bands at 250 k-points) to 22 s (bands at 320 k-points) on 16 vCPUs (Intel Xeon), summing to 75 s.", "BoltzTraP2, band interpolation and Boltzmann transport (10 atoms, 7 bands, 411 irreducible k-points): 7 s on 4 vCPUs (AMD EPYC).", "Together these used 22 vCPU-minutes."]}}